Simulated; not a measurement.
{"formula": "Ta2Fe3Ga", "space_group": "P6_3/mmc", "property": "relaxed structure and formation energy", "method": {"name": "r²SCAN", "program": "dft", "known_error": "On magnetic metals in our tests, it missed measured formation enthalpies by 0.08 eV per atom and volumes by 2% on average. Its competing phases and elements may have used any of our builds. Put on one zero, their energies agreed within 0.13 meV per atom in nine of ten, but about one magnetic run in fifty ended in another state."}, "notes": ["A learned potential took the relaxation's first steps, and DFT finished it. No distortion of lower symmetry was looked for, except any that an order of spins or orbitals brings, so the crystal may be unstable against one.", "The values with spin–orbit coupling rest on a further run, with no atom moved and the spins started along c. All the others leave it out.", "The hull is built from a list of measured and predicted phases of these elements, in the same method. Most of those were relaxed by a learned potential and then loosely by DFT, which in a few left the potential's cell as it was.", "In our tests the cohesive energies of 22 transition metals missed by 0.4 eV per atom on average, and a compound carries its elements' errors in proportion.", "The states at the Fermi level are averaged over about 0.1 eV.", "The formation energy is relative to bcc Ta, ferromagnetic bcc Fe and α-Ga.", "Our list of phases has no other structure of this formula, so none was compared.", "r²SCAN puts the magnetic metals Cr, Fe and Co too low in energy beside many of their compounds, so one that has been made can seem unstable, most of all where that element is among its competing phases. In our tests, the formation energies of CoSb, Co₂P, Zr₂Co, HfCo₂, FeGe, FeSi and Cr₃Si lay about 0.1 to 0.2 eV per atom above measured ones, but those of Pt's alloys with Cr or Fe (CrPt₃, FePt, FePt₃ and Fe₃Pt) lay about as far below.", "r²SCAN can give a metal moments that are too large, or that the real one lacks, and can choose the wrong order."], "values": {"formation_energy_eV_per_atom": -0.211, "energy_above_hull_meV_per_atom": 0, "cohesive_energy_eV_per_atom": 5.67, "band_gap_eV": 0.0, "states_at_fermi_level_per_eV_per_atom": 0.69, "unenhanced_sommerfeld_coefficient_mJ_per_K2_per_mol_of_atoms": 1.63, "density_g_per_cm3": 12.14, "volume_Å3_per_atom": 13.66, "magnetic_order": "antiferromagnetic", "kind_of_order_is_decided_in_this_method": true, "net_moment_μB_per_formula_unit": 0.0, "formation_energy_with_spin_orbit_eV_per_atom": -0.216, "band_gap_with_spin_orbit_eV": 0.0, "states_at_fermi_level_with_spin_orbit_per_eV_per_atom": 0.64, "dimensions_of_bonding": 3, "is_polar": false, "nearest_neighbours_Å": {"Fe–Fe": 2.34, "Fe–Ga": 2.48, "Ta–Ga": 2.84}, "neighbours": {"Ta": "3 Ga at 2.84 Å, 9 Fe (6 at 2.85 and 3 at 2.88 Å) and 4 Ta (3 at 2.98 and 1 at 2.99 Å)", "Fe": "4 Fe (2 at 2.34 and 2 at 2.50 Å), 2 Ga at 2.48 Å and 6 Ta (4 at 2.85 and 2 at 2.88 Å) [icosahedron]", "Ga": "6 Fe at 2.48 Å and 6 Ta at 2.84 Å [icosahedron]"}, "lowest_mixture_of_other_formulas": [{"formula": "TaFe5", "space_group": "F-43m", "share_of_atoms": 0.56, "formation_energy_eV_per_atom": -0.043, "structure_is_from": "Alexandria"}, {"formula": "Ta3Ga2", "space_group": "P4/mbm", "share_of_atoms": 0.4, "formation_energy_eV_per_atom": -0.364, "structure_is_from": "the Materials Project"}, {"formula": "Fe5Ga", "space_group": "C2/m", "share_of_atoms": 0.04, "formation_energy_eV_per_atom": -0.09, "structure_is_by_analogy": true}], "energy_above_that_mixture_meV_per_atom": -37}, "structure": {"cell": {"a": 4.842, "c": 8.072}, "sites": [["Ta", "4f", "1/3", "2/3", 0.0645], ["Fe", "6h", 0.828, 0.656, 0.25], ["Ga", "2a", 0, 0, 0]], "relaxed_in": "r²SCAN", "before_relaxation": {"source": "a calculated one from the Alexandria database", "space_group": "P6_3/mmc", "cell": {"a": 4.867, "c": 7.974}, "sites": [["Ta", "4f", "1/3", "2/3", 0.0646], ["Fe", "6h", 0.8271, 0.6542, 0.25], ["Ga", "2a", 0, 0, 0]]}}, "notes_on_the_results": {"notes": ["The relaxed crystal is itself among the listed phases, one from Alexandria."]}, "run_times": {"relaxation_and_ground_state": ["The learned potential PET-OMat, first guess at the structure, which DFT may not use (12 atoms): 10 s on 4 vCPUs (Intel Xeon).", "r²SCAN single point, 15 runs: from 6 s (12 atoms, 320 k-points, light settings) to 2.0 min (12 atoms, 320 k-points, spin-polarised, light settings) on 4 vCPUs, summing to 9.2 min.", "r²SCAN single point (12 atoms, 600 k-points, spin-polarised): 4 s on one H100 GPU.", "r²SCAN relaxation, 2 runs (12 atoms, 320 k-points, spin-polarised, 5 steps): 39 to 94 s each on 4 vCPUs (Intel Xeon).", "r²SCAN relaxation (24 atoms, 128 k-points, spin-polarised, 6 steps): 5 s on one H100 GPU.", "r²SCAN single point (12 atoms, 320 k-points, spin-polarised, light settings): 50 s on 16 vCPUs (AMD EPYC).", "r²SCAN single point, 3 runs (12 atoms, spin-polarised, light settings): from 23 s (245 k-points) to 9.9 min (320 k-points) on 4 vCPUs, summing to 11 min.", "r²SCAN single point (12 atoms, 245 k-points, spin-polarised, light settings): 15 s on 4 vCPUs (AMD EPYC).", "r²SCAN single point, 3 runs (spin-polarised, light settings): from 12 s (12 atoms, 245 k-points) to 13 s (24 atoms, 120 k-points) on 16 vCPUs (AMD EPYC), summing to 38 s.", "r²SCAN single point with band energies (12 atoms, 600 k-points, bands at 128 k-points, spin-polarised): 3.0 min on 4 vCPUs (Intel Xeon Platinum 8488C).", "r²SCAN single point with density of states (12 atoms, 144 k-points, 1,152-point k-mesh for the density of states, spin-polarised): 66 s on 4 vCPUs (Intel Xeon Platinum 8259CL).", "r²SCAN+SOC single point with density of states (12 atoms, 144 k-points, 1,152-point k-mesh for the density of states): 6.8 min on 16 vCPUs (Intel Xeon).", "Together these used 4.0 vCPU-hours and 9 s of an H100."]}}